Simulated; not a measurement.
{"formula": "Zn2TaN3", "space_group": "Cmc2_1", "property": "point defect", "of": {"defect": "Zn vacancy"}, "method": {"name": "r²SCAN supercell at one k-point, searched from several starting structures in PBEsol, corrected for its size, and set against HSE06's band edges", "program": "VASP 6.6.1, with our DFT code for the band edges and the permittivity, and pydefect 0.10.1 for the correction", "known_error": "This sort of defect wasn't checked systematically, but donors' levels deeper than 0.1 eV were 0.4 eV from measured ones on average, and anion vacancies' 0.6 eV, and localised holes were up to 0.8 eV too deep; formation energies were 0.5 eV off for Schottky and Frenkel pairs, nearly all in halides, and a like calculation of neutral oxygen vacancies was 0.8 eV off."}, "notes": ["Charges from +4 to −2 were calculated, in a supercell of 72 atoms whose images lie 9.8 Å apart. There, at one mean-value k-point, away from Γ, VASP relaxed 49 defect structures with PBEsol, and then, with r²SCAN, the best at each charge that the defect held. A relaxation stops, often at its first step in the second functional, once it is predicted to gain under 4 meV more in the first or 8 meV in the second, and that gain is counted. One that runs out of steps may have up to 50 meV left. The size correction (after Kumagai and Oba) uses a static permittivity of 11.3 to 12.6 by axis.", "At a charge of 0 or above, the vacancy's holes can bond the anions around it in many ways. So further starting structures brought those anions together, or moved one towards the empty site. The most promising new structures, if any, were also relaxed in r²SCAN, and count where it finds them clearly lower. A still lower one isn't ruled out.", "The remaining notes are on the crystal's structure and ground state.", "The gap in r²SCAN is typically 20 to 30% too narrow, by our tests."], "caution": "Some of these results are doubtful; see the notes after them.", "structure": {"cell": {"a": 9.798, "b": 5.733, "c": 5.376}, "sites": [["Zn", "8b", 0.1721, 0.1616, 0], ["Ta", "4a", 0, 0.3298, 0.4902], ["N", "4a", 0, 0.3462, 0.8588], ["N", "8b", 0.1596, 0.1699, 0.3776]], "relaxed_in": "r²SCAN", "starting_structure": "a calculated one from the Materials Project"}, "values": {"host_band_gap_eV": 3.5, "stable_charges": null, "transition_levels": [{"charges": "+1/0", "above_valence_band_eV": null, "below_conduction_band_eV": null}, {"charges": "0/-1", "above_valence_band_eV": null, "below_conduction_band_eV": null}, {"charges": "-1/-2", "above_valence_band_eV": 1.09, "below_conduction_band_eV": 2.4, "kind": "hole localised at the defect"}], "formation_energy_with_fermi_level_at_valence_band_top_eV": {"+1": 4.47, "0": null, "-1": 6.07, "-2": 7.16}, "formation_energy_with_fermi_level_in_mid_gap_eV": 3.66, "growth_for_these_energies": {"chemical_potentials_from_elements_at_0_K_eV": {"Zn": 0.0}, "in_equilibrium_with": ["elemental Zn", "solid Ta₃N₅ from the Materials Project"]}, "unpaired_electrons": {"+1": 1, "0": 0, "-1": 1, "-2": 0}}, "ground_state": {"method": "r²SCAN", "program": "our DFT code", "energy_above_hull_meV_per_atom": 0, "magnetic_order": "none"}, "notes_on_the_results": {"notes": ["Aligned by the mean electrostatic potential, HSE06's valence-band top lies 0.60 eV below r²SCAN's, and its conduction-band bottom 0.25 eV above r²SCAN's, whose gap is 2.65 eV with the supercell's settings. These values leave out spin–orbit coupling, which narrows the ground state's gap by 0.04 eV. Unless it is said below, a deep level stays put while those edges move, so its depth changes by that edge's shift.", "At the level (−1/−2) the hole is localised on a single N (one with 1 Ta and 2 Zn neighbours). Its energy is taken from the orbital that it empties, in the distorted cell with that orbital filled, since r²SCAN would spread it out, and moves with the valence-band top from r²SCAN to HSE06. In our tests holes that spread this far over their neighbours came out 0.2 to 0.3 eV too deep in a cell of the usual size.", "At a charge of −2, its 4 nearest N (at first 2.01 to 2.13 Å away) move about 0.2 Å outwards. At a charge of +1, with one unpaired electron and 70% of the atoms' spin on two N, one N atom nearby moves 1.1 Å, and then has 1 N at 1.35 Å, while one other N atom moves 0.9 Å. At a charge of −1 the defect has the localised hole. 43% of its orbital is on one N, with 14% on another N nearby. The first N's bond to Ta, of 1.84 Å, lengthens by 0.07 Å, and its 2 bonds to Zn, of 1.96 Å, lengthen by 0.02 Å.", "By these energies the crystal can't form from N₂ at 1000 K and 1 bar (−1.03 eV for N), so the growth that needs the least of that gas is taken, whether or not it is the best.", "The following capture's numbers are only for information, and aren't settled, since the energy of one of its two charges isn't. At a charge of +1 the defect can capture an electron from the conduction-band bottom, which frees 2.21 eV. The atoms then move, by 3.3 amu^½ Å in mass-weighted distance, and give 0.57 eV to phonons, so the emission peaks at 1.64 eV. Of that relaxation, 0.14 eV is the correction for the cell's size, mostly for the ions' polarisation beyond it. The motion and its forces are only those within the cell. By the forces that set off that motion, the phonons' mean energy is 81 meV, and so the Huang–Rhys factor is 7.0. That makes the band 0.51 eV wide at half its height in the cold, and 0.53 eV at 300 K. The two states' parabolas cross 1.2 eV up, which is the classical barrier to capture without light. Any error in HSE06's gap passes into these energies. This capture is at the level (+1/0), 1.28 eV above the valence-band top and 2.21 eV below the conduction-band bottom. That isn't among the levels above, since the state at a charge of 0 misses being stable by 0.49 eV where it comes nearest. In that state, one N atom nearby moves 1.2 Å, and then has 1 N at 1.43 Å, while one other N atom moves 0.7 Å.", "These further numbers aren't settled. States at a charge of +4 and +3 aren't counted, since this method can't put a further, loosely held hole on the same footing as the trapped first one. If they are counted, then by r²SCAN's own states, at +4, +3, +2, +1, 0, −1 and −2, without the trapped one, (+4/+3) lies 0.51 eV above the valence-band top, and (+3/−2) lies 0.95 eV above the valence-band top.", "The closed shell at a charge of 0 came out unstable beside a stable open one, from whose structure it wasn't started. So a lower form or spin of it may have been missed, and its energy and levels aren't settled. With the Fermi level at the valence-band top, Ta on Zn's site and a distant vacancy of Ta together cost 4.9 eV less, so there this vacancy may turn into such a pair. With the Fermi level at the valence-band top, N on Zn's site and a distant vacancy of N together cost 2.5 eV less, so there this vacancy may turn into such a pair.", "These numbers aren't settled, and are only for information. The charges that came out stable are +1, −1 and −2. With the Fermi level at the valence-band top, the formation energy came out at 5.76 eV at a charge of 0. Counted from the valence-band top, the runs put the level (+1/−1) at 0.80 eV.", "Only the nearest neighbours are listed, so longer bonds may be left out. HSE06 often makes so wide a gap too narrow, by a few tenths of an eV or, in the widest, by over 2 eV, so levels may lie further from one edge or both than is given, and one just inside the true gap may be missed. The edges' error also passes into the formation energies of charged states, and of those with a shallow or localised carrier."]}, "run_times": {"this_property": ["Our DFT code, r²SCAN single point (12 atoms, 72 k-points): 10 s on 4 vCPUs (AMD EPYC).", "Our DFT code, HSE06 single point with band energies (12 atoms, 64 k-points, bands at 2 k-points): 38 s on 16 vCPUs (AMD EPYC).", "Our DFT code, r²SCAN single point with band energies (12 atoms, 126 k-points, bands at 4 k-points): 13 s on 4 vCPUs (AMD EPYC).", "Our DFT code, r²SCAN DFPT Γ-point phonons, permittivity and Born charges with their ground state (12 atoms, 90 k-points, further k-points of its own for the field's response): 39 s on 16 vCPUs (Intel Xeon).", "pydefect, finite-size charge corrections, 55 runs: 2 to 4 s each on 4 vCPUs (AMD EPYC), summing to 2.6 min.", "Its runs, timed or not, include those on the perfect crystal, and any on an element, but not those behind its hull of competing phases."]}}